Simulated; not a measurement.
{"formula": "Pd2Cu3Au", "space_group": "Cmmm", "property": "orbital make-up of the electronic states", "method": {"name": "r²SCAN, with Löwdin's projections of the states", "program": "our DFT code", "known_error": "In our tests on 61 crystals, our DFT code and VASP agreed within 0.05 eV on a centre and 1 point on a share nine times in ten, but another choice of orbitals often changes a share by 10 to 60% of itself, and typically moves a centre by 0.1 eV, or by 0.3 for an early metal's d and 0.7 for a metal's p."}, "notes": ["Our DFT code projects the states on free atoms' orbitals, made orthogonal by Löwdin's method, and our own script averages over energy, so counts and shares are approximate.", "A shell's centre is the mean energy of the middle 80% of its filled states, over all its element's atoms, and its marks are the means around their 10% and 90% points. Its count includes its share of the bonds, so a formally empty shell has one too.", "Energies are from the Fermi level, and states are counted down to −12 eV. A shell may have gaps between its marks, so its centre is a mean and needn't be a level. Weight in a distant band can pull a mark far out, and the centre too.", "Densities of states are of both spins, and are converged to about 5%, except beside narrow peaks and in dips. Those at the Fermi level are averaged over about 0.1 eV, so beside a steep edge they take in its tail.", "These states are calculated without spin–orbit coupling, which would split Au 5d."], "caution": "Some of these results are doubtful; see the notes after them.", "values": {"filled_shells": {"Pd 4d": {"electrons_per_atom": 9.5, "centre_eV": -2.54, "lower_mark_eV": -4.7, "upper_mark_eV": -0.7}, "Cu 3d": {"electrons_per_atom": 9.8, "centre_eV": -2.16, "lower_mark_eV": -3.9, "upper_mark_eV": -1.0}, "Au 5d": {"electrons_per_atom": 9.7, "centre_eV": -4.64, "lower_mark_eV": -5.9, "upper_mark_eV": -1.8}}, "states_at_the_fermi_level_per_eV_per_atom": 0.24, "mean_states_per_eV_per_atom_in_ranges_from_the_fermi_level": {"−1.5 to 0 eV": 1.69, "−0.3 to 0 eV": 0.31, "0 to 0.3 eV": 0.23, "0 to 1.5 eV": 0.24}, "shares_at_the_fermi_level_percent": {"Cu 3d": 25, "Pd 4d": 25, "Au 5d": 3, "the rest": 47}, "states_at_the_fermi_level_per_eV_per_atom_of_its_element": {"Pd 4d": 0.18, "Cu 3d": 0.12, "Au 5d": 0.045}}, "structure": {"cell": {"a": 4.02, "b": 12.059, "c": 3.377}, "sites": [["Pd", "4i", 0, 0.333, 0], ["Cu", "2c", 0.5, 0, 0.5], ["Cu", "4j", 0, 0.1696, 0.5], ["Au", "2a", 0, 0, 0]], "relaxed_in": "r²SCAN", "starting_structure": "a calculated one from the Alexandria database"}, "ground_state": {"method": "r²SCAN", "program": "our DFT code", "energy_above_hull_meV_per_atom": 6, "magnetic_order": "none"}, "notes_on_the_results": {"notes": ["Within 1.5 eV of the Fermi level the density of states, per eV and atom and averaged over about 0.1 eV, is highest (3.04) at −1.30 eV. Within 1.5 eV of the Fermi level it is lowest (0.22) at +1.00 eV.", "The rest of the states lies in shells that aren't named, such as most elements' outer s, or in no orbital, as between the atoms. At the Fermi level it is so large that the named shells are a poor description. Most metals' empty p shells aren't projected on, so their neighbours' counts and shares take in part of that weight."]}, "run_times": {"this_property": ["Our DFT code, r²SCAN single point with density of states (6 atoms, 891 k-points, 5,491-point k-mesh for the density of states): 22 s on 16 vCPUs (AMD EPYC)."]}}